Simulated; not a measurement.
{"formula": "WPt12Ga3", "space_group": "P4/mmm", "property": "magnetic ground state among collinear orders", "method": {"name": "r²SCAN", "program": "dft", "known_error": "On metals with no moment on V to Ni or in an f shell in our tests, it told rightly whether a magnet has a net moment or is an antiferromagnet in 4 of 7, gave moments to 7 of 18 that have no magnetic order, and made weak magnets' moments several times too large. Its competing phases and elements may have used any of our builds. Put on one zero, their energies agreed within 0.13 meV per atom in nine of ten, but about one magnetic run in fifty ended in another state."}, "notes": ["The moments are spins alone, and a site's is that within a sphere whose radius is about 0.4 of its atom's shortest bond.", "The values with spin–orbit coupling rest on a further run, with no atom moved and the spins started along c. All the others leave it out.", "The polarisation is averaged over about 0.1 eV."], "caution": "Some of these results are doubtful; see the notes after them.", "structure": {"cell": {"a": 3.922, "c": 15.677}, "sites": [["W", "1a", 0, 0, 0], ["Pt", "1c", 0.5, 0.5, 0], ["Pt", "1d", 0.5, 0.5, 0.5], ["Pt", "2h", 0.5, 0.5, 0.2481], ["Pt", "4i", 0, 0.5, 0.1219], ["Pt", "4i", 0, 0.5, 0.3757], ["Ga", "1b", 0, 0, 0.5], ["Ga", "2g", 0, 0, 0.26]], "relaxed_in": "r²SCAN", "starting_structure": "a calculated one from the Alexandria database"}, "values": {"magnetic_order": "ferromagnetic", "kind_of_order_is_decided_in_this_method": false, "net_moment_μB_per_formula_unit": 0.18, "magnetisation_T": 0.009, "site_moments_μB": {"W": 0.16}, "spin_polarisation_at_fermi_level_percent": 5, "with_spin_orbit": {"sizes_of_spin_moments_μB": {"W": 0.12}, "net_spin_moment_μB_per_formula_unit": 0.12}, "without_it_on_the_same_k_points": {"sizes_of_spin_moments_μB": {"W": 0.16}, "net_spin_moment_μB_per_formula_unit": 0.16}, "list_of_orders": [{"order": "parallel spins", "energy_meV_per_magnetic_atom": 0}, {"order": "spins opposed in all of the W–W pairs at 15.68 Å", "energy_meV_per_magnetic_atom": 0.1}]}, "ground_state": {"method": "r²SCAN", "program": "dft", "energy_above_hull_meV_per_atom": 16}, "notes_on_the_results": {"notes": ["By their coarse meshes of k-points, the list's energies can be several meV off.", "The magnetic order is undecided, since the lowest states are too close to rank with confidence. The values are for one of them. DFT often gives a metal weak moments that the real one lacks, so this one's may not be real.", "This is the lowest state found from seven collinear starts. The list's distances and energies, per W, are from rougher runs with fewer k-points, on the structure relaxed from parallel spins. With the full k-points, and relaxed only where that promised a gain, the best other state lies within 0.1 meV per W of it."]}}